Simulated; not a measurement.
{"formula": "C24H22O12P4Rb2", "space_group": "P-1", "property": "band gap", "method": {"name": "HSE06, without phonons or spin–orbit coupling, but for the values that name the coupling", "program": "dft", "known_error": "In our tests on 150 semiconductors to which it gave 1 to 4 eV, HSE06 missed the measured gap by 0.3 eV on average, and was up to about 1 eV too narrow in ionic ones."}, "notes": ["HSE06's band edges were sought on its k-mesh, at points where the ground state's bands lie at or near their edges, and where its own levels pointed to a narrower gap. So a place that symmetry doesn't fix is usually taken from those bands, and is only rough.", "Coordinates of k are in the reciprocal axes of the conventional cell."], "structure": {"cell": {"a": 5.887, "b": 7.544, "c": 15.11, "alpha": 102.46, "beta": 93.81, "gamma": 93.28}, "sites": [["Rb", "2i", 0.2193, 0.2278, 0.486], ["H", "2i", -0.0378, 0.5402, 0.3561], ["H", "2i", 0.033, 0.4721, 0.1792], ["H", "2i", 0.1136, 0.0267, 0.2672], ["H", "2i", 0.1346, 0.3814, 0.0238], ["H", "2i", 0.2407, 0.928, 0.1169], ["H", "2i", 0.217, 0.3092, 0.9004], ["H", "2i", 0.3173, 0.2232, 0.7457], ["H", "2i", 0.3451, 0.8558, 0.9972], ["H", "2i", 0.4045, 1.0085, 0.617], ["H", "2i", 0.4738, 0.7607, 0.8453], ["H", "2i", 0.4318, 0.4341, 0.3628], ["C", "2i", 0.0108, 0.0518, 0.2094], ["C", "2i", 0.04, 0.9717, 0.954], ["C", "2i", 0.0838, 0.9964, 0.1231], ["C", "2i", 0.1905, 0.8595, 0.778], ["C", "2i", 0.198, 0.5203, 0.162], ["C", "2i", 0.2423, 0.8834, 0.9403], ["C", "2i", 0.2568, 0.4692, 0.0731], ["C", "2i", 0.3167, 0.8285, 0.854], ["C", "2i", 0.349, 0.6324, 0.2287], ["C", "2i", 0.3821, 0.3595, 0.8848], ["C", "2i", 0.4397, 0.3087, 0.796], ["C", "2i", 0.4682, 0.5277, 0.0474], ["P", "2i", 0.2769, 0.775, 0.6661], ["P", "2i", 0.2819, 0.6985, 0.3447], ["O", "2i", 0.0179, 0.668, 0.3453], ["O", "2i", 0.1094, 0.6207, 0.6162], ["O", "2i", 0.2536, 0.9331, 0.6128], ["O", "2i", 0.3617, 0.8934, 0.3849], ["O", "2i", 0.3981, 0.5716, 0.3993], ["O", "2i", 0.4752, 0.2681, 0.3258]], "relaxed_in": "r²SCAN+rVV10", "starting_structure": "a measured one from the Crystallography Open Database"}, "values": {"band_gap_eV": 3.89, "gap_type": "indirect, but nearly direct", "valence_top_at": "zone-boundary point k = (0.5, −0.5, 0.5)", "conduction_bottom_at": "near k = (0.42, 0.19, −0.65)", "least_direct_gap_eV": 3.9, "least_direct_gap_at": "zone-boundary point k = (0.5, −0.5, 0)", "band_gap_with_spin_orbit_eV": 3.89}, "ground_state": {"method": "r²SCAN+rVV10", "program": "dft", "energy_above_hull_meV_per_atom": 110, "band_gap_eV": 3.22, "magnetic_order": "none"}, "notes_on_the_results": {"notes": ["Spin–orbit coupling doesn't change the gap in r²SCAN on this structure, and so is taken not to change HSE06's."]}, "run_times": {"this_property": ["HSE06 single point with band energies (64 atoms, 8 k-points, bands at 5 k-points): 35 s on 32 vCPUs (AMD EPYC).", "r²SCAN single point, 2 runs (64 atoms): 10 s (18 k-points) and 22 s (60 k-points) on 16 vCPUs (AMD EPYC).", "r²SCAN single point with band energies, 3 runs (64 atoms, 18 k-points): from 13 s (bands at 15 k-points) to 37 s (bands at 82 k-points) on 16 vCPUs (AMD EPYC), summing to 82 s.", "r²SCAN+SOC single point with band energies (64 atoms, 18 k-points, with a search for the band edges over many further k-points): 48 s on 16 vCPUs (AMD EPYC).", "Together these used 62 vCPU-minutes.", "Of these, the runs added for a study of the band edges with spin–orbit coupling (methods run: r²SCAN, r²SCAN+SOC) used 43 vCPU-minutes.", "A calculation may also rest on runs that weren't added for it."]}}